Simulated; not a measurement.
{"formula": "BaSr2O3", "space_group": "Immm", "property": "point defect", "of": {"defect": "O vacancy", "site": ["O", "2d", 0.5, 0, 0.5]}, "method": {"name": "HSE06 supercell at one k-point, with the atoms held where r²SCAN left them after a search in PBEsol, and corrected for its size", "program": "VASP 6.6.1, with our DFT code for the band gap and the permittivities, and pydefect 0.10.1 for the correction", "known_error": "Seven anion vacancies' levels were 0.5 eV from measured ones on average."}, "notes": ["The remaining notes are on the crystal's structure and ground state.", "The gap in r²SCAN is typically 20 to 30% too narrow, by our tests."], "caution": "Some of these results are doubtful; see the notes after them.", "values": {"host_band_gap_eV": 3.92, "stable_charges": [2, 1, 0], "further_charges_may_be_stable": true, "transition_levels": [{"charges": "+2/+1", "above_valence_band_eV": 2.07, "below_conduction_band_eV": 1.85}, {"charges": "+1/0", "above_valence_band_eV": null, "below_conduction_band_eV": null}]}, "structure": {"cell": {"a": 3.726, "b": 5.301, "c": 11.267}, "sites": [["Ba", "2a", 0, 0, 0], ["Sr", "4i", 0, 0, 0.3316], ["O", "2d", 0.5, 0, 0.5], ["O", "4j", 0.5, 0, 0.1783]], "relaxed_in": "r²SCAN", "starting_structure": "a calculated one from the Alexandria database"}, "ground_state": {"method": "r²SCAN", "program": "our DFT code", "energy_above_hull_meV_per_atom": 25, "magnetic_order": "none"}, "notes_on_the_results": {"notes": ["Charges from +2 to 0 were calculated, in a supercell of 54 atoms whose images lie 11.2 Å apart. There, at one mean-value k-point, away from Γ, VASP relaxed six defect structures with PBEsol, and then, with r²SCAN, the best at each charge that the defect held. A relaxation stops, often at its first step in the second functional, once it is predicted to gain under 4 meV more in the first or 8 meV in the second, and that gain is counted. One that runs out of steps may have up to 50 meV left. The size correction (after Kumagai and Oba) uses a static permittivity of 24 to 33 by axis. Of two sites it is on the one that is lowest at a charge of +2, by 0.13 eV in PBEsol. Its other charges were started only there, and on another site its levels may differ.", "VASP then ran HSE06 on three of the defect's structures and on the perfect cell, with the atoms held. Those are the states that were stable in r²SCAN or might become so, and the hybrid hasn't tested any other charge. The valence-band top is the perfect cell's highest level, moved by r²SCAN's step from its k-point to the true top, and the gap of 3.9 eV is HSE06's by our DFT code.", "A carrier that is widely spread in r²SCAN isn't shown to be localised in the hybrid. In so small a cell its exchange with itself and the size correction then make its level too deep, so that isn't settled.", "As the Fermi level rises through the gap, the defect's charge goes from +2 to +1, then 0. (+2/+1) lies 2.07 eV above the valence-band top and 1.85 eV below the conduction-band bottom. (+1/0) isn't settled, and came out 3.55 eV above the valence-band top and 0.38 eV below the conduction-band bottom. No negative state was found to be stable in the gap.", "Counting from the valence-band top, the study from r²SCAN's energies, in the same gap, has (+2/+1) at 2.11 eV; (+1/0) not settled.", "At a charge of +2, its 2 nearest Ba (at first 2.65 Å away) move about 0.05 Å outwards, and its 4 nearest Sr (at first 2.66 Å away) move about 0.2 Å outwards. At a charge of +1, with one unpaired electron and 84% of the atoms' spin on two Ba, four Sr and two O, its 2 nearest Ba (at first 2.65 Å away) move about 0.05 Å outwards, and its 4 nearest Sr (at first 2.66 Å away) move about 0.15 Å outwards. At a charge of 0, its 2 nearest Ba (at first 2.65 Å away) move about 0.05 Å outwards, and its 4 nearest Sr (at first 2.66 Å away) move about 0.1 Å outwards.", "No run was made at a negative charge, since the search stops where PBEsol shows no level of the defect's own for more electrons, so such a state isn't ruled out.", "HSE06 often makes so wide a gap too narrow, by a few tenths of an eV or, in the widest, by over 2 eV, so levels may lie further from one edge or both than is given, and one just inside the true gap may be missed.", "Another form of this crystal is 4 meV per atom lower, so this one may be unstable to a distortion that this supercell can't hold."]}, "run_times": {"this_property": ["Our DFT code, r²SCAN single point (6 atoms, 72 k-points): 7 s on 4 vCPUs (AMD EPYC).", "Our DFT code, HSE06 single point with band energies (6 atoms, 72 k-points, bands at 1 k-point): 9 s on 16 vCPUs (AMD EPYC).", "Our DFT code, r²SCAN single point with band energies (6 atoms, 243 k-points, bands at 4 k-points): 8 s on 4 vCPUs (AMD EPYC).", "Our DFT code, r²SCAN DFPT Γ-point phonons, permittivity and Born charges with their ground state (6 atoms, 135 k-points, further k-points of its own for the field's response): 19 s on 16 vCPUs (AMD EPYC).", "pydefect, finite-size charge corrections, 8 runs: 2 to 4 s each on 4 vCPUs, summing to 20 s.", "Its runs, timed or not, include those on the perfect crystal, and the semilocal search for the defect's structures."]}}